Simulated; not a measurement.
{"formula": "La6Ir3P", "space_group": "P2_1/m", "property": "Bader charges", "method": {"name": "r²SCAN, with Bader's analysis of the density", "program": "our DFT code", "known_error": "In our tests on over 100 crystals, our DFT code's and VASP's mean charges of an element differed by 0.01 e in the median, and by about 0.3 e at most, in perchlorates, where our DFT code's match a calculation with all the electrons."}, "notes": ["Sites are numbered by element in the order of the structure's list, and are given only where an element's atoms differ by 0.05 e or more.", "A Bader charge is not an oxidation state: in a salt it's usually smaller, and in an alloy it also counts how the atoms share the space.", "Our own script averages the atoms' charges, and gives any maximum of the density on a bond between two like atoms of a non-metal or metalloid to those atoms.", "Electrons between the atoms, as in an electride, count as an atom's unless the density has a maximum there.", "The values leave out spin–orbit coupling."], "structure": {"cell": {"a": 11.981, "b": 4.236, "c": 12.089, "beta": 108.32}, "sites": [["La", "2e", 0.0428, 0.25, 0.3971], ["La", "2e", 0.1028, 0.25, 0.9396], ["La", "2e", 0.3807, 0.25, 0.5445], ["La", "2e", 0.5788, 0.25, 0.9047], ["La", "2e", 0.7134, 0.25, 0.239], ["La", "2e", 0.7706, 0.25, 0.7352], ["Ir", "2e", 0.0568, 0.25, 0.1673], ["Ir", "2e", 0.3446, 0.25, 0.9175], ["Ir", "2e", 0.8042, 0.25, 0.5014], ["P", "2e", 0.4472, 0.25, 0.313]], "relaxed_in": "r²SCAN", "starting_structure": "a calculated one from the Alexandria database"}, "values": {"mean_charges_e": {"La": 1.32, "Ir": -2.03, "P": -1.8}, "charges_of_unlike_sites_e": {"La1": 1.17, "La2": 1.32, "La3": 1.47, "La4": 1.33, "La5": 1.26, "La6": 1.34, "Ir1": -1.99, "Ir2": -2.04, "Ir3": -2.07}, "mean_basin_volumes_Å3": {"La": 25.4, "Ir": 34.9, "P": 34.1}}, "ground_state": {"method": "r²SCAN", "program": "our DFT code", "energy_above_hull_meV_per_atom": 40, "magnetic_order": "none"}, "run_times": {"this_property": ["Our DFT code, r²SCAN single point with Bader charges (20 atoms, 144 k-points): 22 s on 16 vCPUs (AMD EPYC)."]}}